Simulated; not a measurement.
{"formula": "CsRbMgBr4", "space_group": "P2_1/m", "property": "spin–orbit splittings at the band edges", "method": {"name": "r²SCAN with spin–orbit coupling", "program": "dft", "known_error": "In our tests on 11 semiconductors with no atom heavier than tellurium, r²SCAN's split-off energies were typically 5% under the measured ones (in Carrier and Wei, arXiv:cond-mat/0403409), while its gaps are usually too narrow, and its spin splittings have had only one test against measurement (Sakano et al., arXiv:1205.3005)."}, "notes": ["The bands, and so the gap, were made self-consistent with spin–orbit coupling, with no atom moved.", "The crystal has an inversion, which with time reversal keeps every level twofold, so no band's spins are split.", "The remaining notes are on the crystal's structure and ground state.", "The gap of a halide in r²SCAN+rVV10 is typically 25 to 35% too narrow, by our tests."], "values": {"r²SCAN_gap_without_the_coupling_eV": 4.88, "r²SCAN_gap_with_the_coupling_eV": 4.81, "valence_top_at": "Γ", "conduction_bottom_at": "Γ", "valence_spin_splitting_meV": 0, "valence_spin_splitting_coefficient_α_eV_Å": 0, "conduction_spin_splitting_meV": 0, "conduction_spin_splitting_coefficient_α_eV_Å": 0}, "structure": {"cell": {"a": 7.005, "b": 7.587, "c": 10.34, "beta": 111.6}, "sites": [["Cs", "2e", 0.1643, 0.25, 0.4038], ["Rb", "2e", 0.3105, 0.25, 0.9728], ["Mg", "2e", 0.6804, 0.25, 0.7807], ["Br", "2e", 0.8588, 0.25, 0.0395], ["Br", "2e", 0.9176, 0.25, 0.655], ["Br", "4f", 0.5473, 0.4898, 0.2775]], "relaxed_in": "r²SCAN+rVV10", "starting_structure": "a calculated one from the Alexandria database"}, "ground_state": {"method": "r²SCAN+rVV10", "program": "dft", "energy_above_hull_meV_per_atom": 31, "magnetic_order": "none"}, "notes_on_the_results": {"notes": ["Without the coupling, neither edge is a threefold level that lies clear of the other bands, so no split-off energy is given."]}, "run_times": {"this_property": ["r²SCAN single point, 2 runs (14 atoms): 16 s (24 k-points) and 26 s (72 k-points) on 4 vCPUs (Intel Xeon).", "r²SCAN single point with band energies (14 atoms, 24 k-points, bands at 75 k-points): 14 s on 16 vCPUs (Intel Xeon).", "r²SCAN single point with band energies (14 atoms, 24 k-points, bands at 22 k-points): 22 s on 4 vCPUs (Intel Xeon).", "r²SCAN+SOC single point with band energies (14 atoms, 24 k-points, with a search for the band edges over many further k-points): 25 s on 16 vCPUs (Intel Xeon).", "Together these used 15 vCPU-minutes."]}}